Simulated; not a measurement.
{"formula": "Tb3Si2O6Cl5", "space_group": "C2/m", "property": "Bader charges", "method": {"name": "r²SCAN, with Bader's analysis of the density", "program": "our DFT code", "known_error": "In our tests on ten compounds of lanthanides with 4f in the core, our DFT code's charge on the lanthanide was 0.03 to 0.08 e higher than VASP's, and no other element's differed by more."}, "notes": ["Sites are numbered by element in the order of the structure's list, and are given only where an element's atoms differ by 0.05 e or more.", "A Bader charge is not an oxidation state: in a salt it's usually smaller, and in an alloy it also counts how the atoms share the space.", "Our own script averages the atoms' charges, and gives any maximum of the density on a bond between two like atoms of a non-metal or metalloid to those atoms.", "The remaining notes are on the crystal's structure and ground state.", "Tb is calculated as trivalent, with its 4f electrons held in the core, so their moment and levels are left out. Its PAW file is pslibrary's, regenerated with an added f projector that was set by agreement with VASP.", "Tb's filled 4f level can really lie above the anions' bands, and narrow the gap greatly.", "The gap in r²SCAN is usually too narrow, unless a real 4f level lies inside it."], "values": {"mean_charges_e": {"Tb": 2.23, "Si": 3.34, "O": -1.61, "Cl": -0.74}, "charges_of_unlike_sites_e": {"O1": -1.7, "O2": -1.69, "O3": -1.57, "O4": -1.57}, "mean_basin_volumes_Å3": {"Tb": 14.9, "Si": 2.7, "O": 16.0, "Cl": 32.1}}, "structure": {"cell": {"a": 10.576, "b": 10.418, "c": 11.677, "beta": 103.21}, "sites": [["Tb", "4e", 0.25, 0.25, 0], ["Tb", "8j", 0.1669, 0.2486, 0.6694], ["Si", "8j", 0.0363, 0.1453, 0.144], ["O", "4g", 0, 0.142, 0], ["O", "4i", 0.0479, 0, 0.1935], ["O", "8j", 0.0872, 0.2187, 0.8281], ["O", "8j", 0.1744, 0.2177, 0.1718], ["Cl", "4i", 0.2233, 0, 0.6658], ["Cl", "4i", 0.3133, 0, 0.0029], ["Cl", "4i", 0.3779, 0, 0.3581], ["Cl", "8j", 0.1055, 0.2189, 0.4201]], "relaxed_in": "r²SCAN", "starting_structure": "a calculated one from the Materials Project"}, "ground_state": {"method": "r²SCAN", "program": "our DFT code", "energy_above_hull_meV_per_atom": 0, "magnetic_order_without_4f_moments": "none"}, "notes_on_the_results": {"notes": ["The basins leave out 2% of the cell, where the density is under 0.001 electrons per bohr³."]}, "run_times": {"this_property": ["Our DFT code, r²SCAN single point with Bader charges (32 atoms, 72 k-points): 23 s on 16 vCPUs (AMD EPYC)."]}}